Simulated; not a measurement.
{"material": "amorphous C₅₆H₄₄ at 1.587 g/cm³", "nominal_atomic_percent": {"C": 56.0, "H": 44.0}, "how_its_cells_were_made": "Learned potentials (NEPs) cooled 6 melts of about 146 atoms (starting temperature 4000 K) at 8.8 to 35 K/ps, at the stated density. Of several coolings of each, the amorphous one of lowest energy was annealed by the learned potential PET-MAD. The amorphous ones were 6 from NEP89. VASP, in r²SCAN+rVV10 without spin, then relaxed each glass's atoms at 0 K. Springs hindered gas molecules from forming while it was hot. The density is an input. So fast a quench leaves far more dangling bonds than a real film has, and the composition may really crystallise or unmix.", "remarks": ["Some of these results are doubtful; see the notes after them."], "cell": "Number 6 of 6. One cell's values scatter about the glass's.", "atoms_in_the_cell": {"C": 82, "H": 64}, "structure": {"method": "A learned potential's quench, last relaxed in r²SCAN+rVV10 by our DFT code.", "cubic_cell_side_angstrom": 10.317, "positions_angstrom": {"C": [[6.99, 8.22, 3.4], [7.23, 9.02, 4.64], [3.46, 8.56, 2.43], [3.21, 3.2, 0.36], [7.75, 1.54, 8.55], [3.63, 9.06, 8.66], [5.16, 5.7, 6.51], [5.12, 8.89, 8.74], [3.98, 4.77, 4.61], [1.68, 0.07, 4.34], [0.62, 3.37, 7.92], [5.54, 0.95, 9.57], [5.22, 4.67, 3.95], [6.55, 0.25, 6.38], [7.81, 4.46, 4.0], [5.78, 1.14, 7.03], [5.97, 1.44, 0.66], [4.04, 0.71, 2.25], [1.55, 4.61, 6.03], [9.14, 1.5, 2.51], [0.28, 5.56, 0.45], [3.71, 7.56, 6.74], [7.87, 8.75, 2.3], [3.18, 10.04, 2.47], [1.72, 10.22, 2.84], [2.12, 7.9, 2.26], [6.28, 9.81, 5.19], [5.47, 0.57, 1.84], [3.16, 8.74, 7.28], [5.91, 3.18, 8.49], [0.47, 9.04, 0.88], [5.33, 4.99, 2.61], [8.66, 8.0, 1.53], [9.13, 4.63, 4.82], [0.13, 4.69, 3.97], [5.71, 7.78, 8.09], [4.27, 6.06, 0.69], [5.43, 5.86, 10.31], [4.86, 6.96, 7.21], [6.57, 5.37, 0.62], [4.46, 1.61, 6.52], [0.04, 8.39, 8.4], [10.18, 5.21, 2.63], [3.97, 5.01, 6.02], [6.25, 1.71, 8.38], [8.82, 5.78, 5.74], [6.48, 4.47, 4.74], [7.83, 4.57, 2.61], [7.87, 8.41, 9.04], [1.49, 1.47, 4.8], [1.61, 1.48, 10.02], [4.2, 5.61, 2.0], [2.32, 9.55, 6.57], [9.61, 8.51, 0.53], [5.94, 9.85, 9.33], [6.4, 5.41, 5.94], [7.72, 6.27, 7.85], [9.42, 4.83, 0.52], [6.57, 4.92, 1.92], [7.63, 5.93, 6.4], [2.0, 9.38, 5.19], [1.85, 3.6, 8.65], [9.48, 3.72, 5.99], [1.02, 8.95, 2.27], [2.75, 4.81, 6.72], [9.9, 2.7, 8.53], [2.97, 5.7, 2.69], [9.29, 8.09, 9.44], [9.07, 4.68, 1.89], [1.92, 6.57, 2.17], [8.2, 0.47, 9.24], [8.54, 2.88, 6.58], [2.65, 4.8, 8.22], [2.2, 2.8, 9.69], [7.32, 9.65, 9.37], [1.42, 5.22, 4.67], [7.08, 7.52, 8.33], [0.43, 3.94, 6.63], [0.71, 5.87, 1.78], [8.63, 8.97, 5.18], [2.77, 5.11, 3.92], [8.71, 2.39, 7.87]], "H": [[3.68, 1.73, 2.42], [8.16, 1.86, 2.82], [7.65, 2.62, 6.03], [0.85, 1.54, 0.49], [5.94, 8.27, 3.12], [5.68, 9.84, 1.6], [2.13, 2.16, 4.24], [0.46, 1.78, 4.62], [2.39, 0.84, 0.12], [1.15, 0.97, 9.17], [3.69, 1.62, 7.29], [8.62, 6.92, 1.63], [9.96, 2.46, 9.57], [0.8, 5.87, 9.87], [6.28, 3.59, 9.43], [3.24, 7.15, 5.86], [8.77, 6.26, 8.12], [9.46, 0.7, 3.17], [7.05, 1.44, 0.72], [7.51, 0.04, 6.83], [10.12, 7.93, 7.44], [2.17, 8.4, 4.75], [9.68, 6.3, 6.15], [1.98, 0.14, 7.06], [0.34, 3.62, 3.82], [8.63, 8.71, 6.24], [5.29, 9.83, 4.74], [5.46, 6.07, 9.27], [0.15, 9.46, 8.2], [6.38, 3.47, 5.2], [7.49, 5.39, 0.06], [3.31, 10.05, 8.96], [1.7, 1.63, 5.86], [3.96, 8.23, 3.36], [4.52, 2.65, 6.17], [6.34, 3.74, 7.67], [6.1, 0.81, 2.7], [3.17, 8.36, 9.37], [4.12, 1.01, 5.68], [1.32, 0.81, 2.39], [4.15, 8.3, 1.63], [5.68, 2.48, 0.82], [0.22, 8.63, 2.94], [9.3, 7.0, 9.57], [1.0, 8.0, 8.72], [3.86, 4.0, 0.04], [8.89, 4.47, 9.97], [7.28, 5.41, 8.36], [7.24, 7.17, 3.57], [9.26, 0.33, 9.39], [2.69, 3.54, 1.26], [9.84, 2.34, 2.55], [7.87, 9.82, 2.18], [3.64, 4.82, 8.66], [9.14, 9.94, 5.1], [4.47, 1.1, 9.45], [1.26, 6.31, 4.81], [1.18, 9.32, 0.11], [2.16, 5.73, 8.52], [4.83, 3.32, 8.46], [3.81, 2.35, 0.65], [3.39, 6.47, 0.21], [9.23, 8.24, 4.64], [9.1, 1.13, 1.49]]}}, "density": {"method": "It's an input.", "g_per_cm3": 1.59}, "pressure": {"method": "The static pressure at that density, in r²SCAN+rVV10 by our DFT code.", "known_error": "It was within 1.5 GPa of VASP's in 19 films. It depends on the quench, and isn't a prediction of a deposited film's stress.", "gpa": 2.8}, "thermal_conductivity": {"method": "Calculated by the harmonic theory of Allen and Feldman, in r²SCAN+rVV10 without spin, by our plane-wave PAW DFT code. That relaxed the cell's atoms again at its volume, to 0.003 eV/Å, and found its force constants by perturbation theory, at 500 eV and the k-point (¼, ¼, ¼). They were interpolated to 4×4×4 wavevectors. The long-ranged forces of the Born charges are left out in this cell, where the filled and empty levels at that k-point, which may be a defect's, lie within 0.5 eV, and the levels there are smeared by 0.05 eV. A mode's diffusivity sums its couplings to the others by the heat flux, and we gave that sum's delta function a Gaussian's standard deviation of 2.4 meV, which is four spacings of the lower half of the modes. The modes have Bose–Einstein statistics, and the structure is frozen at every temperature. Anharmonicity, the long free paths of sound waves, any electrons' heat and a film's interfaces are left out.", "known_error": "It failed its check, and can read far too low. For 17 films of silicon nitride, silicon and carbon at room temperature, it gave a median 0.7 of the measured value, and 0.4 to 1.0 for eight in ten. It told them apart no better than one constant does. Hydrogenated silicon came out at a third of the measured value, and a bulk diamond-like carbon at under a tenth. Three carbon films read 0.8 to 1.5 at room temperature, and 0.4 to 0.9 at 100 K.", "at_300_k_w_per_m_k": 0.75, "along_x_y_and_z_at_300_k_w_per_m_k": [1.14, 0.479, 0.635], "by_temperature_w_per_m_k": {"100 K": 0.314, "150 K": 0.456, "200 K": 0.572, "250 K": 0.669, "300 K": 0.75, "400 K": 0.874, "500 K": 0.96, "600 K": 1.02}}, "notes_on_the_results": {"remarks": ["The cells together hold free molecules, which a real film might lose: 1 C3H6, 1 CH4."]}, "run_times": ["r²SCAN+rVV10 relaxation, perturbation theory and Allen–Feldman sums in our DFT code (146 atoms): 791 s on 16 vCPUs (AMD EPYC)."]}